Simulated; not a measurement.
{"formula": "ScTlPo2", "space_group": "R-3m", "property": "optical response and colour of a metal", "method": {"name": "r²SCAN+rVV10", "program": "dft", "known_error": "In our tests on 21 metals, its reflectance near 633 nm missed the measured one by 4 percentage points in the median, but by 19 to 28 in copper, TiN and AuAl₂, and in an earlier test by 38 in VN."}, "notes": ["The spectrum is that of independent particles, without local fields or spin–orbit coupling. The free electrons' damping isn't calculated, but taken as 0.1 eV. The transitions between bands are smeared by 0.1 eV, and their lifetimes, which would smooth peaks and dips, are left out.", "A reflectance is a flat surface's at normal incidence, and the colour is that of its mirror reflection in daylight. They and ε are means over polarisations. The film is free-standing and has that mean ε, and the sunlight is AM1.5G. The sphere is far smaller than the wavelength, and a value for a range is a mean over photon energy.", "The remaining notes are on the crystal's structure and ground state.", "Nearly all the compounds of Po from which the hull is built are copies of like elements' compounds, so a missing competing phase is likelier than usual."], "caution": "Some of these results are doubtful; see the notes after them.", "values": {"unscreened_plasma_energy_of_free_electrons_eV": null, "polarisation_of_plasmon_and_onset": "none, as they are those of the mean ε", "lowest_plasmon_eV": null, "interband_onset_eV": 1.31, "reflectance_percent": {"450 nm": 46, "550 nm": 44, "633 nm": 42, "650 nm": 42}, "permittivity_at_633_nm": {"ε1": 18, "ε2": 8.9}, "interband_ε2": {"0.5 eV": 0.01, "0.75 eV": 0.1, "1 eV": 0.31, "1.25 eV": 0.67, "1.5 eV": 4.5, "2 eV": 9.1, "3 eV": 21, "5 eV": 6.0}, "colour_CIELAB": {"L*": 72, "a*": -1, "b*": -2, "C*": 3}, "sunlight_absorbed_by_an_opaque_piece_percent": 59, "daylight_through_a_10_nm_film_percent": 29, "width_of_hyperbolic_range_eV": 0.0, "absorption_of_a_small_sphere_in_water_um2_per_um3": {"400 to 700 nm": 6.5, "700 to 1350 nm": 0.83}, "mean_interband_ε2_from_800_to_2500_nm": 0.92}, "structure": {"cell": {"a": 4.334, "c": 24.534}, "sites": [["Sc", "3a", 0, 0, 0], ["Tl", "3b", 0, 0, 0.5], ["Po", "6c", 0, 0, 0.2637]], "relaxed_in": "r²SCAN+rVV10", "starting_structure": "a guess, made by putting other elements into another crystal's structure, with its cell estimated from like compounds, by learned potentials and a fit to DFT's volumes"}, "ground_state": {"method": "r²SCAN+rVV10", "program": "dft", "energy_above_hull_meV_per_atom": 0, "magnetic_order": "none"}, "notes_on_the_results": {"notes": ["In this method it is a semimetal, whose few free carriers depend on how the Fermi level is smeared. Their plasma energy comes out under 0.1 eV, which is too rough to count as a value, and the plasmon gets none either.", "Up to 8 eV, the mean ε₂ of the transitions between bands has local peaks of 22 at 3.2 eV and 3.9 at 7.2 eV. It first reaches 1 at 1.31 eV.", "The absorption of a small sphere of it in water has no strong, clear peak between 0.5 and 5 eV, but rises to 79 μm² per μm³ by 5 eV. The sphere's plasmon needs ε₁ near −3.5 and a small ε₂.", "From 6.46 eV to 7.16 eV, ε₁ is negative for one polarisation and positive for another, and that is the widest of several such stretches. But to count as hyperbolic it has to be larger in size than ε₂ in both, and no such range is 0.05 eV wide. Within that stretch it comes nearest at 6.84 eV, where ε is 1.4 + 3.4i across c and −1.2 + 1.3i along c.", "The remaining notes are on the crystal's structure and ground state.", "The ground state's bands, in r²SCAN+rVV10, touch or overlap only slightly, and that functional can close a real gap.", "Spin–orbit coupling takes the ground state's density of states at the Fermi level from 0.02 to 0.27 per eV per atom."]}, "run_times": {"this_property": ["r²SCAN+rVV10 single point with independent-particle optics (4 atoms, 256 k-points, 42 empty bands, k·p interpolation between the k-points): 5.7 min on 4 vCPUs (Intel Xeon)."]}}